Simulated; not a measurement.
{"formula": "Ba2CaIn2Bi4", "space_group": "C2/m", "property": "optical response and colour of a metal", "method": {"name": "r²SCAN+rVV10", "program": "dft", "known_error": "In our tests on 21 metals, its reflectance near 633 nm missed the measured one by 4 percentage points in the median, but by 19 to 28 in copper, TiN and AuAl₂, and in an earlier test by 38 in VN."}, "notes": ["The spectrum is that of independent particles, without local fields or spin–orbit coupling. The free electrons' damping isn't calculated, but taken as 0.1 eV. The transitions between bands are smeared by 0.1 eV, and their lifetimes, which would smooth peaks and dips, are left out.", "A reflectance is a flat surface's at normal incidence, and the colour is that of its mirror reflection in daylight. They and ε are means over polarisations. The film is free-standing and has that mean ε, and the sunlight is AM1.5G. The sphere is far smaller than the wavelength, and a value for a range is a mean over photon energy.", "The lowest plasmon is taken as the first energy at which ε₁ rises through zero with an ε₂ under 2, or under 5 if that zero is sharp. The strongest peak of energy loss can lie far higher. Over 8 eV ε₁ often grazes zero, so the plasmon can be many eV wide, and another zero could have counted. Its energy hasn't been tested against measurement."], "values": {"unscreened_plasma_energy_of_free_electrons_eV": 3.1, "least_unscreened_plasma_energy_over_polarisations_eV": 0.86, "polarisation_of_plasmon_and_onset": "in the direction in which the crystal conducts best", "lowest_plasmon_eV": 10.78, "interband_onset_eV": null, "reflectance_percent": {"450 nm": 48, "550 nm": 43, "633 nm": 43, "650 nm": 43}, "permittivity_at_633_nm": {"ε1": 8.9, "ε2": 15}, "interband_ε2": {"0.5 eV": 6.4, "0.75 eV": 7.9, "1 eV": 7.7, "1.25 eV": 10, "1.5 eV": 11, "2 eV": 14, "3 eV": 18, "5 eV": 6.0}, "colour_CIELAB": {"L*": 72, "a*": 1, "b*": -5, "C*": 5}, "sunlight_absorbed_by_an_opaque_piece_percent": 55, "daylight_through_a_10_nm_film_percent": 29, "width_of_hyperbolic_range_eV": 0.43, "absorption_of_a_small_sphere_in_water_um2_per_um3": {"400 to 700 nm": 11, "700 to 1350 nm": 6.0}, "mean_interband_ε2_from_800_to_2500_nm": 8.6}, "structure": {"cell": {"a": 17.113, "b": 5.124, "c": 7.607, "beta": 110.37}, "sites": [["Ba", "4i", 0.1317, 0, 0.6046], ["Ca", "2a", 0, 0, 0], ["In", "4i", 0.3371, 0, 1.0022], ["Bi", "4i", 0.2071, 0, 0.2112], ["Bi", "4i", 0.492, 0, 0.7227]], "relaxed_in": "r²SCAN+rVV10", "starting_structure": "a calculated one from the Alexandria database"}, "ground_state": {"method": "r²SCAN+rVV10", "program": "dft", "energy_above_hull_meV_per_atom": 0, "magnetic_order": "none"}, "notes_on_the_results": {"notes": ["The free electrons' plasma energy is 3.10 eV (3.9 along c, 3.5 along b and 0.9 perpendicular to the bc plane). The plasmon is given for light polarised in the direction in which the crystal conducts best. That polarisation's ε₁ first rises through zero at 1.25 eV, but with an ε₂ of 9.1 that is too damped to count as a plasmon. The lowest zero that is sharp, or has little loss, is the plasmon at 10.78 eV.", "Up to 8 eV, the mean ε₂ of the transitions between bands has a local peak of 19 at 2.9 eV. For light polarised in the direction in which the crystal conducts best, the ε₂ of the transitions between bands is already over 1 at 0.3 eV, the lowest energy that is looked at, so no onset is given. A clear window, in which it stays under 1 just above the plasmon, is looked for only where the plasmon lies under 5 eV.", "At 633 nm, by axis, ε is 4.5 + 18i at 30° from c, 11 + 12i along b and 12 + 15i at 50° from a. Depending on the polarisation, the reflectance runs from 36 to 52%, a contrast of 16 points.", "Between 0.5 and 5 eV, a small sphere of it in water absorbs with its most prominent peak at 1.32 eV, where its cross-section for each volume is 6.8 μm² per μm³ and ε is 1.2 + 8.3i for the polarisation that absorbs most. By 5 eV that cross-section has risen further, to 90. The sphere's plasmon needs ε₁ near −3.5 and a small ε₂.", "From 0.3 eV, the lowest energy that is looked at, to 0.73 eV the crystal is hyperbolic: ε₁ is negative for one polarisation and positive for another, and in both larger in size than ε₂. The loss matters least at 0.40 eV, where ε is −58 + 23i along b and 17 + 3.5i perpendicular to the bc plane. Its upper end is set by the negative ε₁, and just beyond it ε is −15 + 15i along c.", "The remaining notes are on the crystal's structure and ground state.", "Spin–orbit coupling takes the ground state's density of states at the Fermi level from 0.20 to 0.25 per eV per atom."]}, "run_times": {"this_property": ["r²SCAN+rVV10 single point with independent-particle optics (9 atoms, 192 k-points, 98 empty bands, k·p interpolation between the k-points): 30 min on 16 vCPUs (AMD EPYC)."]}}